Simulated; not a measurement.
{"formula": "RbBeVSe3", "space_group": "Cmcm", "property": "effective masses", "method": {"name": "r²SCAN without spin–orbit coupling or phonons, as the bare bands' conductivity masses, averaged over each edge's carriers at 300 K", "program": "The DFT code and BoltzTraP2 26.3.1", "known_error": "We have no test on magnets, whose masses depend strongly on the functional."}, "notes": ["A carrier's mass is the harmonic mean over directions.", "The distance to the next band is the least at one k-point, among the states within 0.1 eV of the edge.", "Spin–orbit coupling splits a degenerate valence top, and can make the holes' density-of-states mass lighter.", "The moments are held in their order, which a real crystal may have lost at 300 K. Another order, even of nearly the same energy, can halve or double a heavy mass.", "Values are capped at 50 mₑ. A heavier mass is only rough, and the interpolation's noise can make it far too light.", "The remaining notes are on the crystal's structure and ground state.", "r²SCAN can choose the wrong magnetic order, or give one to a crystal that really has none."], "caution": "Some of these results are doubtful; see the notes after them.", "values": {"electron_mass_mₑ": 1.5, "electron_masses_by_direction_mₑ": {"along a": 0.53, "along c": 13, "along b": 13}, "electron_density_of_states_mass_mₑ": 2.8, "effective_density_of_conduction_states_at_300_K_per_cm3": 1.2e+20, "distance_to_the_next_conduction_band_of_its_spin_eV": 0.0, "hole_mass_mₑ": 0.97, "hole_masses_by_direction_mₑ": {"along a": 0.39, "along c": 2.1, "along b": "over 50"}, "hole_density_of_states_mass_mₑ": 2.6, "effective_density_of_valence_states_at_300_K_per_cm3": 1.1e+20, "distance_to_the_next_valence_band_of_its_spin_eV": 0.0}, "structure": {"cell": {"a": 3.719, "b": 15.285, "c": 10.026}, "sites": [["Rb", "4c", 0, 0.2581, 0.25], ["Be", "4c", 0, 0.5338, 0.25], ["V", "4a", 0, 0, 0], ["Se", "4c", 0, 0.9464, 0.25], ["Se", "8f", 0, 0.3895, 0.5606]], "relaxed_in": "r²SCAN", "starting_structure": "a calculated one from the Open Quantum Materials Database"}, "ground_state": {"method": "r²SCAN", "program": "dft", "energy_above_hull_meV_per_atom": 18, "magnetic_order": "antiferromagnetic"}, "notes_on_the_results": {"notes": ["Holes: 0.39 mₑ along a, 2.06 along c and 60 along b, with a harmonic mean of 0.97. Their density-of-states mass, with all bands and valleys, is 2.65 mₑ. Two bands of one spin meet at the edge, to within 5 meV.", "HSE06 puts a band edge in another valley, so the masses may differ from these.", "The gap of these bands, 0.36 eV, is well under HSE06's, 1.23, but HSE06 can overstate the gaps of such compounds, so either may be the nearer.", "The real crystal may be a metal, without these band edges.", "The magnetic cell is twice as large as the crystal's primitive cell. That folds the bands, so the next band can be the same one, brought from another wavevector.", "The remaining notes are on the crystal's structure and ground state.", "Without a U, the gap in r²SCAN of a compound with moments on an open d shell can be several times too narrow."]}, "run_times": {"this_property": ["r²SCAN single point with band energies, 7 runs (24 atoms, 160 k-points, spin-polarised): from 28 s (bands at 28 k-points) to 3.7 min (bands at 320 k-points) on 16 vCPUs, summing to 16 min.", "BoltzTraP2, band interpolation and Boltzmann transport (24 atoms, 20 bands, 628 irreducible k-points): 13 s on 4 vCPUs (AMD EPYC).", "Together these used 4.3 vCPU-hours."]}}